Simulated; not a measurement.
{"formula": "C10H12FNO3", "space_group": "P2_1", "property": "refractive index and optical absorption", "method": {"name": "r²SCAN+rVV10 by independent particles, moved to HSE06's gap, without excitons, local fields, phonons or spin–orbit coupling", "program": "dft", "known_error": "In our tests on three crystals of molecules or rare-gas atoms the refractive index was 6 to 9% too high, partly because their relaxed cells are denser than the measured ones."}, "notes": ["Local fields, which are strong in a molecule or a molecular ion, would lower the index most along its bonds, and can halve the birefringence, though they hardly changed a carbonate's.", "The onsets rest on HSE06's gap, which is too narrow in such crystals, and leave out excitons, which lower a real edge and so take back much of that error, or reverse it. In our two tests, that gap lay 0.3 and 0.4 eV above the measured edge of absorption.", "The remaining notes are on the crystal's structure and ground state.", "In a crystal of molecules, the gap in r²SCAN+rVV10 was typically 35 to 45% narrower than by G₀W₀ in our tests."], "values": {"refractive_index_at_long_wavelengths": 1.67, "electronic_permittivity": 2.77, "refractive_index_at_589_nm": 1.69, "refractive_index_at_589_nm_by_polarisation": {"perpendicular to the bc plane": 1.65, "along b": 1.67, "along c": 1.76}, "birefringence_at_long_wavelengths": 0.096, "birefringence_at_589_nm": 0.109, "abbe_number": 33, "onset_of_direct_absorption_at_1_per_μm_eV": 5.17, "onset_above_band_gap_eV": 0.16, "onset_of_direct_absorption_at_10_per_μm_eV": 5.25, "direct_absorption_at_589_nm_per_μm": 0, "efficiency_of_an_ideal_solar_cell_0.5_μm_thick_by_direct_absorption_percent": 0.0}, "structure": {"cell": {"a": 5.863, "b": 5.263, "c": 15.525, "beta": 91.91}, "sites": [["C", "2a", 0.0157, 0, 0.2832], ["C", "2a", 0.0595, 0.5064, 0.8781], ["C", "2a", 0.1, 0.3979, 0.7982], ["C", "2a", 0.1683, 0.4118, 0.9523], ["C", "2a", 0.2343, 0.8519, 0.3047], ["C", "2a", 0.2479, 0.1912, 0.7929], ["C", "2a", 0.3185, 0.2077, 0.948], ["C", "2a", 0.3444, 0.9113, 0.3931], ["C", "2a", 0.3544, 0.1029, 0.8678], ["C", "2a", 0.3778, 0.1953, 0.4091], ["H", "2a", 0.0604, 0.2005, 0.2726], ["H", "2a", 0.0544, 0.1683, 0.1181], ["H", "2a", 0.0375, 0.8498, 0.4515], ["H", "2a", 0.1387, 0.5001, 1.014], ["H", "2a", 0.2, 0.6473, 0.3017], ["H", "2a", 0.2249, 0.6027, 0.4634], ["H", "2a", 0.2546, 0.6041, 0.6514], ["H", "2a", 0.2591, 0.8714, 0.5216], ["H", "2a", 0.2856, 0.1045, 0.7316], ["H", "2a", 0.3582, 0.8925, 0.2556], ["H", "2a", 0.4074, 0.1335, 1.0048], ["H", "2a", 0.5106, 0.8183, 0.3975], ["O", "2a", 0.1282, 0.48, 0.6454], ["O", "2a", 0.2528, 0.2969, 0.4637], ["O", "2a", 0.4692, 0.8059, 0.6317], ["N", "2a", 0.2059, 0.8024, 0.4626], ["F", "2a", 0.4964, 0.4078, 0.1381]], "relaxed_in": "r²SCAN+rVV10", "starting_structure": "a measured one from the Crystallography Open Database"}, "ground_state": {"method": "r²SCAN+rVV10", "program": "dft", "energy_above_hull_meV_per_atom": 193, "magnetic_order": "none"}, "notes_on_the_results": {"notes": ["Every transition is moved up by 0.84 eV, which makes the least direct gap 5.17 eV, as in HSE06. The band gap in HSE06 is 5.01 eV, and without phonons nothing is absorbed between the two.", "The transition across r²SCAN+rVV10's least direct gap, at Γ, is allowed: its Kane energy 2|p|²/m is 1.41 eV, as a mean over polarisations.", "Some polarisation reaches 1 per μm at 5.17 eV, and at 5.39 eV all of them do, a spread of 0.22 eV. The first polarisation lies at 16° from c and the last at 12° from a, 88° apart.", "Up to 12 eV, the mean ε₂, smoothed by 0.1 eV, has peaks of 4.1 at 6.1 eV, 1.6 at 7.6 eV, 0.70 at 8.4 eV and 1.7 at 9.9 eV."]}, "run_times": {"this_property": ["HSE06 single point with band energies (54 atoms, 12 k-points, bands at 6 k-points): 29 s on 16 vCPUs (AMD EPYC).", "r²SCAN+rVV10 single point with independent-particle optics (54 atoms, 40 k-points, 20-point k-mesh for the optics, 204 bands, k·p interpolation between the k-points): 31 s on 16 vCPUs (AMD EPYC).", "r²SCAN+rVV10 single point with independent-particle optics (54 atoms, 40 k-points, 1 k-point for the optics, 79 empty bands): 30 s on 16 vCPUs (AMD EPYC).", "Together these used 24 vCPU-minutes."]}}